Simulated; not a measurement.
{"title": "The residual resistivity of Ru (hcp) with Ge on sites of Ru, 6.2 for each 100 of all its sites", "composition, at.%": {"Ru": 93.8, "Ge": 6.2}, "the perfect crystal": "Ru (hcp), P6_3/mmc (194)", "series": ["The residual resistivity of Ru (hcp) with Ge on sites of Ru", "The residual resistivity of Ru (hcp) with defects, about 6 for each 100 of all the crystal's sites", "The residual resistivity of metals with Ge on sites of the host, about 6 for each 100 of all the crystal's sites"], "method": "The Kubo–Greenwood formula, summed by our own script on the levels and velocities of plane-wave PAW DFT in VASP 6.6.1, in r²SCAN, PBEsol and LDA, all on structures that PBEsol relaxed at 400 eV on 2×2×2 k-points. Each method has one self-consistent run on each cell, on 8 other inequivalent k-points, at 400 eV, with a Gaussian smearing of 0.1 eV and the PBE PAW datasets Ge and Ru. The runs have no spin, and no moments were tried. A periodic cell conducts perfectly by itself, so each one's conductivity, as a mean over directions, was summed with an added scattering rate η of 0.1 to 0.5 eV (a Lorentzian's half width), and fitted to 1/(ρ + aη) + cη. The result is the cells' mean ρ, and the extrapolation is our own. The atoms are at rest, so it leaves out phonons, as well as grain boundaries, surfaces, spin–orbit coupling and localisation beyond the cell.", "structures found by": "Three supercells of different shapes each had 192 Ru sites. In each, 12 random Ru atoms were replaced by Ge. Each cell was shaken and relaxed on the learned potential PET-MAD, and PBEsol then relaxed its atoms and its cell. The disorder is frozen in, and wasn't annealed. We didn't calculate whether the crystal would hold so much, or would hold it in this form, so a real film may instead have other defects, clusters or a second phase.", "our tests": "We compared about 680 of our results with about 3 defects for each 100 sites, in PBEsol, with the dilute limit by another method and program, which they needn't match exactly. In hosts with ample carriers, about 530 defects with no spin gave a median of 0.99 times that limit, with four fifths between 0.78 and 1.22 times, and all between 0.3 and 2.5. Another 70 weak scatterers, whose limit is under 5 µΩ·cm, gave 0.8 to 2.3 times, and 34 that were run with spin 0.2 to 1.9. In semimetals and other hosts with few carriers, 46 gave 0.1 to 3.3 times. That leaves out the cases that we call unresolved and ten whose guests lay in another place, and no larger amount was compared. The functionals share these errors, so their spread is no bound on them.", "lab check": "This method narrowly passed its lab check on crystals. r²SCAN (or PBEsol, for three with moments) was off by a factor of 1.32 on average, where our limit for passing is 1.35, against the measured residual resistivities of 21 crystals with 2 to 26% of vacancies or solutes. It gave 0.6 to 1.3 times the measured value, but 3.5 times for one nitride whose perfect crystal is unstable. It put in the right order all ten pairs that differ only in amount, and whose measured values differ by over 20%. None had interstitials or exchanged atoms, and none was of NiAl, TiN, Ru, Mo, Rh or Ir.", "results": {"r²SCAN": {"the residual resistivity, in µΩ·cm": 50.4, "the same from each cell alone, µΩ·cm": [49.5, 52.8, 49.0], "the same from η of 0.2 to 0.6 eV, µΩ·cm": 50.9, "the same for the perfect crystal, which should give zero, µΩ·cm": 0.3, "states at the Fermi level, per eV and atom": 0.77, "the perfect crystal's states there": 0.83}, "PBEsol": {"the residual resistivity, in µΩ·cm": 50.5, "the same from each cell alone, µΩ·cm": [49.5, 52.7, 49.1], "the same from η of 0.2 to 0.6 eV, µΩ·cm": 50.9, "the same for the perfect crystal, which should give zero, µΩ·cm": 0.3, "states at the Fermi level, per eV and atom": 0.81, "the perfect crystal's states there": 0.85}, "LDA": {"the residual resistivity, in µΩ·cm": 49.8, "the same from each cell alone, µΩ·cm": [49.0, 52.0, 48.4], "the same from η of 0.2 to 0.6 eV, µΩ·cm": 50.3, "the same for the perfect crystal, which should give zero, µΩ·cm": 0.3, "states at the Fermi level, per eV and atom": 0.81, "the perfect crystal's states there": 0.86}}, "the methods' range, as % of their mean": 1, "the resistivity over the number of defects for each 100 of all the sites, µΩ·cm": {"r²SCAN": 8.1, "PBEsol": 8.1, "LDA": 8.0}, "each element's rough share of the states at the Fermi level within the atoms' spheres, in r²SCAN, %": {"Ru": 99, "Ge": 1}, "the relaxed cells, in PBEsol": {"density, g/cm³": 12.4, "the perfect crystal's density, g/cm³": 12.7, "swelling over the perfect crystal with as many sites, % by volume (unsure by 0.5 points or more)": 0.6, "the largest principal strain of any cell against the perfect crystal, at equal volumes, % (unsure by up to 2 points)": 0.3, "rms move of the atoms from their sites, Å": 0.04, "shortest and typical distance from an atom of the first element to the nearest of the second, Å": {"Ge–Ge": [2.81, 3.61], "Ge–Ru": [2.56, 2.62], "Ru–Ru": [2.57, 2.6]}}, "the first cell": {"vectors, Å": [[5.377, -9.305, -8.509], [10.744, -0.013, 8.518], [-5.367, -9.316, 8.527]], "atoms, Å": [["Ge", 0.0, -12.41, 5.35], ["Ge", 5.37, -12.5, 1.16], ["Ge", 5.37, -10.83, -1.15], ["Ge", 4.04, -10.1, 9.58], ["Ge", 5.35, -6.18, -1.05], ["Ge", 9.42, -10.15, 1.17], ["Ge", 9.42, -8.47, -1.14], ["Ge", 2.7, -15.49, -1.07], ["Ge", 6.71, -3.89, 3.2], ["Ge", 1.37, -8.62, -1.06], ["Ge", 10.7, -6.13, 7.46], ["Ge", -1.35, -3.88, 3.2], ["Ru", 1.36, -14.74, 1.1], ["Ru", 2.7, -15.52, 3.18], ["Ru", 0.01, -12.42, 1.11], ["Ru", 1.34, -13.19, 3.19], ["Ru", 1.36, -13.19, 7.51], ["Ru", -1.36, -10.07, 5.32], ["Ru", -0.01, -10.85, 7.49], ["Ru", -2.67, -7.78, 5.3], ["Ru", -1.32, -8.55, 7.48], ["Ru", 2.69, -17.06, 1.11], ["Ru", 4.04, -17.86, 3.23], ["Ru", 4.04, -14.76, 5.36], ["Ru", 5.37, -15.49, 7.46], ["Ru", 2.67, -12.4, 1.08], ["Ru", 4.02, -13.21, 3.27], ["Ru", 2.7, -12.41, 5.33], ["Ru", 4.03, -13.2, 7.47], ["Ru", 1.36, -10.1, 1.12], ["Ru", 2.7, -10.87, 3.22], ["Ru", 1.37, -10.07, 5.33], ["Ru", 2.68, -10.89, 7.42], ["Ru", 1.33, -10.09, 9.61], ["Ru", 2.68, -10.85, 11.74], ["Ru", 0.0, -7.76, 1.13], ["Ru", 1.34, -8.52, 3.2], ["Ru", 0.01, -7.76, 5.34], ["Ru", 1.35, -8.54, 7.45], ["Ru", 0.01, -7.76, 9.59], ["Ru", 1.35, -8.55, 11.71], ["Ru", -1.32, -5.44, 5.33], ["Ru", 0.03, -6.22, 7.46], ["Ru", 4.04, -14.78, 1.1], ["Ru", 5.38, -15.51, 3.21], ["Ru", 2.7, -12.42, -3.16], ["Ru", 4.04, -13.14, -1.07], ["Ru", 6.73, -14.76, 5.34], ["Ru", 8.08, -15.53, 7.46], ["Ru", 6.74, -13.21, 3.26], ["Ru", 5.37, -12.43, 5.33], ["Ru", 6.72, -13.21, 7.46], ["Ru", 5.39, -12.45, 9.59], ["Ru", 6.71, -13.2, 11.72], ["Ru", 4.02, -10.07, -3.24], ["Ru", 4.04, -10.09, 1.12], ["Ru", 5.38, -10.87, 3.25], ["Ru", 4.03, -10.09, 5.36], ["Ru", 5.38, -10.88, 7.44], ["Ru", 5.38, -10.88, 11.75], ["Ru", 2.69, -7.74, -3.23], ["Ru", 4.06, -8.52, -1.07], ["Ru", 2.7, -7.78, 1.1], ["Ru", 4.05, -8.53, 3.23], ["Ru", 2.68, -7.77, 5.32], ["Ru", 4.04, -8.53, 7.44], ["Ru", 2.67, -7.74, 9.59], ["Ru", 4.03, -8.56, 11.75], ["Ru", 8.06, -17.08, 5.33], ["Ru", 9.39, -17.85, 7.45], ["Ru", 1.35, -5.44, 1.08], ["Ru", 2.69, -6.21, 3.22], ["Ru", 1.35, -5.44, 5.32], ["Ru", 2.66, -6.2, 7.45], ["Ru", 6.76, -14.79, 1.08], ["Ru", 8.06, -15.53, 3.22], ["Ru", 0.01, -3.1, 1.04], ["Ru", 1.39, -3.89, 3.19], ["Ru", 5.4, -12.42, -3.21], ["Ru", 6.74, -13.18, -1.06], ["Ru", 9.4, -14.75, 9.58], ["Ru", 0.0, -15.52, 3.21], ["Ru", 8.07, -12.43, 5.36], ["Ru", 9.42, -13.19, 7.46], ["Ru", 8.06, -12.42, 9.59], ["Ru", -1.35, -13.19, 3.17], ["Ru", 6.69, -10.11, 1.08], ["Ru", 8.05, -10.89, 3.26], ["Ru", 6.73, -10.09, 5.35], ["Ru", 8.08, -10.86, 7.47], ["Ru", 6.75, -10.09, 9.6], ["Ru", 8.07, -10.88, 11.72], ["Ru", 6.72, -10.09, 13.85], ["Ru", -2.68, -10.89, 7.45], ["Ru", 5.38, -7.76, -3.24], ["Ru", 6.7, -8.52, -1.06], ["Ru", 5.38, -7.78, 1.12], ["Ru", 6.73, -8.55, 3.22], ["Ru", 5.38, -7.76, 5.32], ["Ru", 6.74, -8.54, 7.46], ["Ru", 5.4, -7.76, 9.6], ["Ru", 6.73, -8.53, 11.72], ["Ru", 5.38, -7.77, 13.86], ["Ru", -4.04, -8.55, 7.45], ["Ru", 4.01, -5.46, -3.24], ["Ru", 4.02, -5.44, 1.11], ["Ru", 5.36, -6.23, 3.19], ["Ru", 4.04, -5.44, 5.35], ["Ru", 5.39, -6.22, 7.46], ["Ru", 4.03, -5.45, 9.57], ["Ru", 5.37, -6.23, 11.72], ["Ru", 9.4, -14.75, 5.34], ["Ru", 10.72, -15.54, 7.48], ["Ru", -2.71, -12.41, 5.32], ["Ru", 4.0, -3.87, -1.04], ["Ru", 2.68, -3.11, 1.07], ["Ru", 3.99, -3.89, 3.21], ["Ru", 2.69, -3.1, 5.34], ["Ru", 4.03, -3.88, 7.46], ["Ru", 8.09, -12.44, 1.09], ["Ru", 9.43, -13.2, 3.21], ["Ru", 1.34, -0.77, 1.06], ["Ru", 2.69, -1.56, 3.16], ["Ru", 6.75, -10.07, -3.24], ["Ru", 8.06, -10.84, -1.06], ["Ru", 0.01, -17.07, 1.07], ["Ru", 6.7, -8.55, -5.35], ["Ru", 10.76, -12.44, 5.35], ["Ru", 1.35, -13.16, -1.05], ["Ru", 10.76, -10.9, 3.25], ["Ru", 9.41, -10.1, 5.32], ["Ru", 10.75, -10.91, 7.47], ["Ru", 9.39, -10.1, 9.58], ["Ru", 0.0, -10.87, 3.19], ["Ru", 8.04, -7.73, -3.25], ["Ru", 8.06, -7.8, 1.09], ["Ru", 9.39, -8.53, 3.25], ["Ru", 8.06, -7.76, 5.34], ["Ru", 9.4, -8.54, 7.46], ["Ru", 8.07, -7.77, 9.59], ["Ru", -1.34, -8.53, 3.21], ["Ru", 1.36, -14.78, 5.3], ["Ru", 8.07, -6.22, -1.07], ["Ru", 6.75, -5.45, 1.07], ["Ru", 8.08, -6.24, 3.2], ["Ru", 6.72, -5.44, 5.37], ["Ru", 8.02, -6.22, 7.48], ["Ru", 6.7, -5.45, 9.59], ["Ru", 8.04, -6.24, 11.74], ["Ru", 12.09, -14.75, 5.32], ["Ru", 5.37, -3.11, 1.03], ["Ru", 5.37, -3.11, 5.34], ["Ru", 6.71, -3.87, 7.43], ["Ru", 10.74, -12.46, 1.08], ["Ru", 12.07, -13.21, 3.19], ["Ru", -1.32, -10.09, 9.59], ["Ru", 5.37, -1.54, 3.19], ["Ru", 9.41, -10.09, -3.22], ["Ru", 10.73, -10.85, -1.06], ["Ru", 12.11, -10.11, 5.3], ["Ru", 2.72, -10.87, -1.04], ["Ru", 10.76, -7.77, 1.09], ["Ru", 12.1, -8.57, 3.21], ["Ru", 10.76, -7.76, 5.31], ["Ru", 9.41, -5.45, 1.07], ["Ru", 10.74, -6.22, 3.22], ["Ru", 9.39, -5.43, 5.29], ["Ru", 9.38, -5.43, 9.59], ["Ru", 0.02, -6.22, 3.2], ["Ru", 2.7, -12.46, 9.59], ["Ru", 9.42, -3.9, 3.19], ["Ru", 8.07, -3.11, 5.36], ["Ru", 9.39, -3.85, 7.47], ["Ru", 8.05, -3.1, 9.55], ["Ru", 6.71, -0.78, 5.33], ["Ru", 8.06, -1.56, 7.45], ["Ru", 12.12, -10.09, 1.06], ["Ru", 13.43, -10.86, 3.19], ["Ru", 5.4, -17.06, 5.28], ["Ru", 12.12, -8.54, -1.06], ["Ru", 13.43, -7.76, 1.08], ["Ru", 4.03, -8.53, -5.35], ["Ru", 6.71, -14.76, 9.61], ["Ru", 13.43, -6.21, 3.18], ["Ru", 12.09, -5.44, 5.3], ["Ru", 2.68, -6.24, -1.06], ["Ru", 10.76, -3.12, 5.32], ["Ru", 1.34, -3.85, -1.06], ["Ru", 4.03, -10.1, 13.83], ["Ru", 10.76, -1.53, 7.45], ["Ru", 14.76, -10.09, 1.06], ["Ru", 5.38, -10.83, -5.31]]}, "run_times": ["relaxations with the learned potential PET-MAD, and not DFT, 4 runs (192 atoms): 26 to 36 s each on 4 vCPUs (AMD EPYC, Intel Xeon).", "PBEsol relaxation, in VASP, 4 runs (192 atoms): 1,174 to 1,938 s each on 32 vCPUs (AMD EPYC, Intel Xeon).", "r²SCAN single point with optical matrix elements, in VASP, 6 runs (192 atoms): 1,785 to 3,615 s each on 32 vCPUs (AMD EPYC, Intel Xeon).", "PBEsol single point with optical matrix elements, in VASP, 6 runs (192 atoms): 1,512 to 2,406 s each on 32 vCPUs (AMD EPYC, Intel Xeon).", "LDA single point with optical matrix elements, in VASP, 6 runs (192 atoms): 1,674 to 3,692 s each on 32 vCPUs (AMD EPYC)."]}